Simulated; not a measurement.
{"formula": "MnCoRuAl", "space_group": "F-43m", "property": "Mössbauer parameters", "of": {"nucleus": "99Ru"}, "method": {"name": "r²SCAN", "program": "dft", "known_error": "In our tests its isomer shifts missed 11 measured ones by 0.06 mm/s on average, of a range of 1.9."}, "notes": ["The parameters are for atoms at rest. Velocities are for the γ ray of 89.4 keV. The coupling is eQVzz, for the excited level's tabulated quadrupole moment Q of +231 mb (Stone, IAEA, INDC(NDS)-0833, 2021).", "The hyperfine field rests on the calculated magnetic order, leaves out its orbital and dipolar parts, which can be as large, and isn't given as a value. In our tests on two oxides, with parallel spins, it was 0.9 and 2.9 times the measured one.", "The isomer shift is against Ru metal, from the density at the nucleus by a straight line that is fitted to the measured shifts of 11 sites. Four of those are complex ions, which we calculated in salts of our own choice. We haven't compared this nucleus's calculated couplings with measured ones.", "The gradients are those of the magnetic state, whose order, uneven filling of the orbitals or slight distortion can give a site a gradient or an asymmetry that the structure's symmetry forbids.", "The remaining notes are on the crystal's structure and ground state.", "r²SCAN puts the magnetic metals Cr, Fe and Co too low in energy beside many of their compounds, so one that has been made can seem unstable, most of all where that element is among its competing phases.", "r²SCAN can give a metal moments that are too large, or that the real one lacks, and can choose the wrong order."], "caution": "The crystal's structure or ground state is in some doubt; see the notes after the results.", "structure": {"cell": {"a": 5.863}, "sites": [["Mn", "4a", 0, 0, 0], ["Co", "4c", 0.25, 0.25, 0.25], ["Ru", "4d", 0.75, 0.75, 0.75], ["Al", "4b", 0.5, 0.5, 0.5]], "relaxed_in": "r²SCAN", "starting_structure": "a calculated one from the Open Quantum Materials Database"}, "values": {"sites": {"Ru": {"isomer_shift_mm_per_s": -0.15, "quadrupole_coupling_mm_per_s": -0.18, "Vzz_1e21_V_per_m2": -2.39, "asymmetry": 0, "Vzz_axis": "along ⟨111⟩ (along its bonds to Al and Mn)", "contact_hyperfine_field_T": null}}}, "ground_state": {"method": "r²SCAN", "program": "dft", "energy_above_hull_meV_per_atom": 47, "magnetic_order": "antiferromagnetic"}, "notes_on_the_results": {"notes": ["At Ru the calculation gives a contact hyperfine field of size 9.5 T.", "By Löwdin's projections, Ru's d orbitals hold 7.62 electrons, and dxy + dx²−y² − (dxz + dyz)/2 − dz² is +0.02, with z along the axis of Vzz. These counts move charge from anions to cations, so they compare only between sites with like neighbours, and to about 0.03 electron. A positive imbalance makes Vzz more positive, but uneven p orbitals, which aren't counted, often outweigh it.", "The structure's symmetry would allow no gradient at Ru, but the magnetic order, or a distortion too slight to be shown, breaks that symmetry.", "The remaining notes are on the crystal's structure and ground state.", "In its magnetic order, a distortion strains the crystal by up to 0.8% and shifts atoms by up to 0.04 Å, which is averaged out in the structure that is given."]}, "run_times": {"this_property": ["r²SCAN single point with electric field gradients, 2 runs (8 atoms, spin-polarised): 41 s (2,048 k-points) and 59 s (4,000 k-points) on 16 vCPUs (AMD EPYC).", "r²SCAN single point (8 atoms, 864 k-points, spin-polarised): 83 s on 4 vCPUs (AMD EPYC).", "Together these used 32 vCPU-minutes."]}}